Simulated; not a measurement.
{"formula": "Sr2Pd3Sn2", "space_group": "C2/m", "property": "Bader charges", "method": {"name": "r²SCAN, with Bader's analysis of the density", "program": "our DFT code", "known_error": "In our tests on over 100 crystals, our DFT code's and VASP's mean charges of an element differed by 0.01 e in the median, and by about 0.3 e at most, in perchlorates, where our DFT code's match a calculation with all the electrons."}, "notes": ["Sites are numbered by element in the order of the structure's list, and are given only where an element's atoms differ by 0.05 e or more.", "A Bader charge is not an oxidation state: in a salt it's usually smaller, and in an alloy it also counts how the atoms share the space.", "Our own script averages the atoms' charges, and gives any maximum of the density on a bond between two like atoms of a non-metal or metalloid to those atoms.", "Electrons between the atoms, as in an electride, count as an atom's unless the density has a maximum there.", "The values leave out spin–orbit coupling."], "structure": {"cell": {"a": 11.935, "b": 4.252, "c": 7.442, "beta": 113.92}, "sites": [["Sr", "4i", 0.3731, 0, 0.2508], ["Pd", "2a", 0, 0, 0], ["Pd", "4i", 0.1548, 0, 0.4284], ["Sn", "4i", 0.3558, 0, 0.7863]], "relaxed_in": "r²SCAN", "starting_structure": "a calculated one from the Alexandria database"}, "values": {"mean_charges_e": {"Sr": 1.37, "Pd": -0.79, "Sn": -0.18}, "charges_of_unlike_sites_e": {"Pd1": -0.73, "Pd2": -0.83}, "mean_basin_volumes_Å3": {"Sr": 20.6, "Pd": 25.6, "Sn": 27.3}}, "ground_state": {"method": "r²SCAN", "program": "our DFT code", "energy_above_hull_meV_per_atom": 80, "magnetic_order": "none"}, "run_times": {"this_property": ["Our DFT code, r²SCAN single point with Bader charges (7 atoms, 525 k-points): 11 s on 16 vCPUs (AMD EPYC)."]}}